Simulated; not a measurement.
{"formula": "Rb2Sr2TeO6", "space_group": "C2/m", "property": "electric field gradients and quadrupole couplings", "method": {"name": "r²SCAN", "program": "dft", "known_error": "In our tests on 74 crystals, 83 quadrupole couplings of various elements lay typically 10% from the measured ones, and within 25% four times in five, though small ones can be far off."}, "notes": ["The gradients are for atoms at rest. Vzz is the tensor's principal value of largest size. A coupling is the size of eQVzz/h, for the isotope's tabulated quadrupole moment Q (Stone, IAEA, INDC(NDS)-0833, 2021). A site's number counts its element's sites in the structure's order.", "Spin–orbit coupling is left out, which can move the gradients at and beside Te. In our tests it moved some heavy elements' by next to nothing, and Bi's in Bi₂Se₃ by over half.", "The remaining notes are on the crystal's structure and ground state.", "The gap in r²SCAN is typically 20 to 30% too narrow, by our tests."], "structure": {"cell": {"a": 6.201, "b": 10.369, "c": 6.824, "beta": 106.58}, "sites": [["Rb", "4g", 0, 0.1692, 0], ["Sr", "4h", 0, 0.3373, 0.5], ["Te", "2c", 0, 0, 0.5], ["O", "4i", 0.2041, 0, 0.3275], ["O", "8j", 0.1854, 0.1363, 0.666]], "relaxed_in": "r²SCAN", "starting_structure": "a calculated one from the Alexandria database"}, "values": {"sites": {"Rb": {"Vzz_1e21_V_per_m2": -10.6, "asymmetry": 0.22, "Vzz_axis": "along c", "isotope": "87Rb", "quadrupole_coupling_size_MHz": 34.4, "highest_NQR_line_MHz": 17.3}, "Sr": {"Vzz_1e21_V_per_m2": 11.0, "asymmetry": 0.27, "isotope": "87Sr", "quadrupole_coupling_size_MHz": 81.2, "highest_NQR_line_MHz": 13.4}, "Te": {"Vzz_1e21_V_per_m2": 1.51, "asymmetry": 0.31}, "O1": {"Vzz_1e21_V_per_m2": 11.2, "asymmetry": 0.02, "isotope": "17O", "quadrupole_coupling_size_MHz": 6.93, "highest_NQR_line_MHz": 2.08}, "O2": {"Vzz_1e21_V_per_m2": 11.6, "asymmetry": 0.03, "isotope": "17O", "quadrupole_coupling_size_MHz": 7.16, "highest_NQR_line_MHz": 2.15}}}, "ground_state": {"method": "r²SCAN", "program": "dft", "energy_above_hull_meV_per_atom": 43, "magnetic_order": "none"}, "run_times": {"this_property": ["r²SCAN single point with electric field gradients (11 atoms, 180 k-points): 20 s on 4 vCPUs (Intel Xeon)."]}}